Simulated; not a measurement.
{"series": "The residual resistivity of Ni3Al (L12) as it loses its order", "what_changes": "the long-range chemical order, and lastly the lattice", "about": "These values are gathered from the members' own records, and the series may have further members that aren't given here. A pair of members is compared in the methods that have both. The methods disagree on it if two put it in opposite orders, each by more than any stated margin, and it's otherwise too close to tell if one is within that margin. Signs are counted likewise. A percentage is null where the mean size is within the margin. Agreement between methods doesn't show that they're right.", "quantities": [{"quantity": "the residual resistivity, in µΩ·cm", "methods_and_checks": [{"for": ["an order of 0.90", "an order of 0.74", "an order of 0.49", "an order of 0.00"], "about": "The Kubo–Greenwood formula on plane-wave DFT in VASP, with our own extrapolation from an added scattering rate η to none, in three random supercells of about 200 sites, with their atoms at rest after relaxations by a learned potential and then PBEsol. The cells' scatter leaves a value unsure by several per cent or more, in all the methods alike, so close members' order is unsure. We didn't calculate whether a crystal would hold so much disorder. We compared about 680 of our results with about 3 defects for each 100 sites, in PBEsol, with the dilute limit by another method and program, which they needn't match exactly. In hosts with ample carriers, about 530 defects with no spin gave a median of 0.99 times that limit, with four fifths between 0.78 and 1.22 times, and all between 0.3 and 2.5. Another 70 weak scatterers, whose limit is under 5 µΩ·cm, gave 0.8 to 2.3 times, and 34 that were run with spin 0.2 to 1.9. In semimetals and other hosts with few carriers, 46 gave 0.1 to 3.3 times. That leaves out the cases that we call unresolved and ten whose guests lay in another place, and no larger amount was compared. The functionals share these errors, so their spread is no bound on them. This method narrowly passed its lab check on crystals. r²SCAN (or PBEsol, for three with moments) was off by a factor of 1.32 on average, where our limit for passing is 1.35, against the measured residual resistivities of 21 crystals with 2 to 26% of vacancies or solutes. It gave 0.6 to 1.3 times the measured value, but 3.5 times for one nitride whose perfect crystal is unstable. It put in the right order all ten pairs that differ only in amount, and whose measured values differ by over 20%. None had interstitials or exchanged atoms, and none was of NiAl, TiN, Ru, Mo, Rh or Ir."}, {"for": ["amorphous"], "about": "The Kubo–Greenwood formula on plane-wave DFT in VASP, with our own extrapolation from an added scattering rate η to none, in three glasses of about 140 atoms that a learned potential quenched, with their atoms at rest after relaxations by a learned potential and then PBEsol. The cells' scatter leaves a value unsure by several per cent or more, in all the methods alike, so close members' order is unsure. We haven't tested the size of the glass's cell, or the speed of its quench. This method missed its lab check on glasses. r²SCAN (or PBEsol, for one with moments) was off by a factor of 1.5 on average, where our limit for passing is 1.35, against the measured resistivities of 14 amorphous alloys of transition metals with Si, Al or N. It was too low for 12 of them, and sevenfold too low for the richest in Si. It also put two of Ti with Si in the wrong order, among three pairs that differ only in composition. All were of two elements, only one had N, and none had Cu, Ru, Rh, Ir, B, C, O or two transition metals."}], "members": [{"member": "an order of 0.90", "PBEsol": 49.3, "r²SCAN": 32.6, "LDA": 54.2}, {"member": "an order of 0.74", "PBEsol": 73.7, "r²SCAN": 53.4, "LDA": 76.2}, {"member": "an order of 0.49", "PBEsol": 65.9, "r²SCAN": 61.1, "LDA": 65.1}, {"member": "an order of 0.00", "note": "Its moments began parallel, and its electrons' spins never flip. Unaligned moments or spin–orbit coupling could raise the value. r²SCAN tends to overestimate metals' moments. Any ferromagnetism of this crystal is weak, depends on the functional, and may not be the real crystal's.", "PBEsol": 51.1, "r²SCAN": 48.3, "LDA": 49.8}, {"member": "amorphous", "note": "Its moments began parallel, and its electrons' spins never flip. Unaligned moments or spin–orbit coupling could raise the value. r²SCAN tends to overestimate metals' moments. A glass began to crystallise in its first quench, and was cooled again faster.", "PBEsol": 81.2, "r²SCAN": 73.3, "LDA": 79.5}], "agreement": {"margin": 2.0, "all methods": {"on_each_member's_sign": {"agree": 5, "disagree": 0}, "on_each_pair's_order": {"agree": 8, "disagree": 2}}, "r²SCAN against PBEsol": {"on_each_member's_sign": {"agree": 5, "disagree": 0}, "on_each_pair's_order": {"agree": 8, "disagree": 1, "too_close_to_tell": 1}, "mean_difference": -10.5, "mean_absolute_difference_as_percent_of_the_mean_size": 16.3, "mean_absolute_difference_in_changes_between_members_as_percent_of_their_mean_size": 54.3}, "LDA against PBEsol": {"on_each_member's_sign": {"agree": 5, "disagree": 0}, "on_each_pair's_order": {"agree": 9, "disagree": 0, "too_close_to_tell": 1}, "mean_difference": 0.72, "mean_absolute_difference_as_percent_of_the_mean_size": 3.5, "mean_absolute_difference_in_changes_between_members_as_percent_of_their_mean_size": 19.7}}}]}